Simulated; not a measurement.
{"formula": "Cu2Sb", "space_group": "P4/nmm", "property": "relaxed structure and ground state", "method": {"name": "BLYP", "program": "dft", "in_general": "The crystal is relaxed with density functional theory in a plane-wave PAW code, using BLYP, a GGA functional, with spin. DFT starts from a learned potential's guess (PET-MAD or PET-OMat) where that lies near the starting structure, and from the starting structure too where the guess goes far. A few collinear magnetic orders are tried wherever a moment survives, and the relaxation keeps the starting symmetry unless such an order lowers it. All this is at 0 K, for perfectly ordered crystals, without zero-point energy, spin–orbit coupling, a Hubbard U or long-range dispersion forces."}, "structure": {"origin_choice": 2, "cell": {"a": 4.178, "c": 6.2}, "sites": [["Cu", "2a", 0.75, 0.25, 0], ["Cu", "2c", 0.25, 0.25, 0.2622], ["Sb", "2c", 0.25, 0.25, 0.7035]], "relaxed_in": "BLYP", "starting_structure": "a measured one from the Crystallography Open Database", "before_relaxation": {"space_group": "P4/nmm", "origin_choice": 2, "cell": {"a": 4.001, "c": 6.104}, "sites": [["Cu", "2a", 0.75, 0.25, 0], ["Cu", "2c", 0.25, 0.25, 0.27], ["Sb", "2c", 0.25, 0.25, 0.7]]}}, "values": {"volume_Å3_per_atom": 18.04, "density_g_per_cm3": 7.63, "formation_energy_eV_per_atom": 0.112, "band_gap_eV": 0.0, "magnetic_order": "none"}, "measured": ["Measured at an unlisted temperature: a = 4.001 Å and c = 6.104 Å (Zeitschrift für Kristallographie 171, 23, 1985; COD 9008317). The relaxed volume is 10.8% larger. In the measured cell, the relaxed fractional coordinates put every atom within 0.05 Å of its measured place."], "notes_on_the_results": {"notes": ["Relaxed Cu₂Sb: space group P4/nmm, 6 atoms in the primitive cell, 18.04 Å³ per atom, 7.63 g/cm³", "Neighbours: Cu1 has 8 Cu (4 at 2.65 and 4 at 2.95 Å) and 4 Sb at 2.78 Å [cuboctahedron]. Cu2 has 4 Cu at 2.65 Å and 5 Sb (1 at 2.74 and 4 at 2.96 Å). Sb has 9 Cu (1 at 2.74, 4 at 2.78 and 4 at 2.96 Å). The shortest Sb–Sb distance is 3.89 Å.", "Formation energy: 0.112 eV per atom, from fcc Cu (space group Fm-3m) and rhombohedral Sb (space group R-3m).", "Magnetism: no moments. No lower state came from starting with parallel spins.", "Band gap (BLYP): none, so it is a metal. The density of states at the Fermi level, averaged over about 0.1 eV, is 0.36 per eV per atom."]}, "run_times": {"this_calculation": ["BLYP single point, 5 runs (6 atoms): from 5 s (294 k-points, light settings) to 7 s (810 k-points) on 4 vCPUs (AMD EPYC), summing to 30 s.", "BLYP relaxation, 2 runs (6 atoms): 9 s (810 k-points, 4 steps) and 12 s (384 k-points, 6 steps) on 4 vCPUs (AMD EPYC).", "BLYP single point with band energies (6 atoms, 392 k-points, bands at 193 k-points): 8 s on 4 vCPUs (AMD EPYC).", "Together these used 3.9 vCPU-minutes."]}}